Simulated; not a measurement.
{"formula": "Ag2Zn2Ga", "space_group": "P4/mbm", "property": "plasma frequency and Fermi velocity", "method": {"name": "r²SCAN", "program": "The DFT code and BoltzTraP2 26.3.1", "known_error": "In our tests on 28 metals, its plasma frequencies missed the measured ones by 13% in the median and were mostly too high, most of all in the magnets Fe and FeSn, at 1.7 and 2.6 times the measured."}, "notes": ["BoltzTraP2 interpolated the bands from 804 irreducible k-points. The sums over the Fermi surface are at 300 K, without spin–orbit coupling. The plasma frequency is Drude's, unscreened. All electrons are taken to have one mean free path λ, which isn't calculated. Correlations that make electrons heavier are left out."], "structure": {"cell": {"a": 7.832, "c": 2.779}, "sites": [["Ag", "4g", 0.1278, 0.6278, 0], ["Zn", "4h", 0.3288, 0.8288, 0.5], ["Ga", "2a", 0, 0, 0]], "relaxed_in": "r²SCAN", "starting_structure": "a calculated one from the Alexandria database"}, "values": {"plasma_frequency_eV": 6.68, "rms_fermi_velocity_1e5_m_per_s": 10.8, "resistivity_times_mean_free_path_1e-16_ohm_m2": 12.5, "lowest_plasma_frequency_eV": 6.36, "highest_plasma_frequency_eV": 7.27, "resistivity_times_mean_free_path_along_best_axis_1e-16_ohm_m2": 10.7, "resistivity_times_mean_free_path_along_worst_axis_1e-16_ohm_m2": 13.6}, "ground_state": {"method": "r²SCAN", "program": "dft", "energy_above_hull_meV_per_atom": 119, "magnetic_order": "none"}, "notes_on_the_results": {"notes": ["The plasma frequency is 6.36 eV in the ab plane and 7.27 along c, with a root mean square of 6.68. On their own k-mesh, these sums have 0.25 states per eV and atom at the Fermi level.", "The resistivity times λ is 13.6 × 10⁻¹⁶ Ω m² in the ab plane and 10.7 along c, with a harmonic mean of 12.5."]}, "run_times": {"this_property": ["r²SCAN single point with band energies (10 atoms, 252 k-points, bands at 60 k-points): 22 s on 4 vCPUs (Intel Xeon).", "r²SCAN single point with band energies, 6 runs (10 atoms, 252 k-points): from 6 s (bands at 324 k-points) to 36 s (bands at 320 k-points) on 16 vCPUs, summing to 2.1 min.", "BoltzTraP2, band interpolation and Boltzmann transport, 4 runs (10 atoms, 8 bands): from 10 s (60 irreducible k-points) to 14 s (804 irreducible k-points) on 4 vCPUs (AMD EPYC), summing to 47 s.", "Together these used 39 vCPU-minutes."]}}